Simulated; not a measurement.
{"formula": "Cu2CdGeTeSe3", "space_group": "Cm", "property": "lattice thermal conductivity", "of": {"temperature_K": 600}, "method": {"name": "the phonons' Boltzmann equation with three-phonon, four-phonon and isotope scattering, and wave-like tunnelling between branches, on forces from r²SCAN+rVV10", "program": "The DFT code, phono3py 4.13 and FourPhonon 1.3, with our own scripts for the force constants", "known_error": "In our tests near 300 K, some in PBEsol, crystals that were too anharmonic for this method or had imaginary modes came out at 0.3 to 4 times the measured value."}, "notes": ["Te and Se are ordered here on sites with like surroundings, over which a real sample may mix them at random. The conductivity is the ordered model's. Scattering by disorder is left out, so the disordered alloy's may be several times lower, above all where it mixes unlike masses.", "An element's sites are numbered in the order in which the structure lists them.", "Wavevectors q are in the reciprocal axes of the conventional cell. After ≡ comes the shortest equivalent one.", "The values leave out spin–orbit coupling.", "The remaining notes are on the crystal's structure and ground state.", "The ground state's two gaps alone don't show whether spin–orbit coupling has inverted the bands.", "r²SCAN+rVV10 puts Cu's and Ag's filled d levels too high, so such a compound's gap is typically 0.6 to 1.1 eV too narrow, and can close."], "caution": "Some of these results are doubtful; see the notes after them.", "structure": {"cell": {"a": 8.29, "b": 8.259, "c": 6.937, "beta": 125.91}, "sites": [["Cu", "4b", 0, 0.2365, 0], ["Cd", "2a", 0.4921, 0, 0.4749], ["Ge", "2a", 0.978, 0, 0.4824], ["Te", "2a", 0.3632, 0, 0.7678], ["Se", "2a", 0.8868, 0, 0.7536], ["Se", "4b", 0.3545, 0.2704, 0.2157]], "relaxed_in": "r²SCAN+rVV10", "starting_structure": "a calculated one from the Open Quantum Materials Database"}, "values": {"conductivity_W_per_m_K": null}, "ground_state": {"method": "r²SCAN+rVV10", "program": "dft", "energy_above_hull_meV_per_atom": 17, "magnetic_order": "none"}, "notes_on_the_results": {"notes": ["The conductivity isn't settled, since in displacements as large as thermal motion's at 600 K the cubic forces are 31.1% of the harmonic ones, and we trust force constants of the lattice at rest only up to 30%. Its phonons' widths are on average 7.8% of their frequencies. The fitted force constants give no imaginary phonon.", "The solution itself came to 1.70 W/(m K), as a mean over directions. That and the figures below may be far off, and count as no values. In our tests, crystals that were too anharmonic mostly came out at 0.4 to 0.9 times their measured conductivities, but CuI at 4 times. The force constants were fitted to the forces in 178 randomly displaced supercells, without the long-range forces of Born charges, for which the crystal's gap in r²SCAN+rVV10 is too narrow.", "By direction, the solution came to 1.75 W/(m K) along a, 1.83 along b and 1.61 along c, and its principal values are 1.50, 1.76 and 1.83. The lowest lies 5° from the normal to a and b.", "The heat capacity is 1.70 MJ/(m³ K). In displacements as large as classical thermal motion's, the cubic forces are 31% of the harmonic ones. The strongest bonds set that figure, which says little of a loosely held atom. Over all the modes, most of which carry little heat, the phonons' widths are on average 7.8% of their frequencies. Four-phonon collisions make 26% of the scattering of those that carry the heat.", "Half of the heat is carried by phonons below 26 cm⁻¹, and nine tenths below 73, in a spectrum that reaches 267 and whose widest gap runs from 202 to 237. Half is carried by free paths of over 55 nm, in modes that hold 0.32% of the heat capacity. Half is carried by phonons that are faster than 2.0 km/s, and half by those that live longer than 23 ps. These medians follow whichever modes still carry the heat, so more scattering can raise them.", "By frequency, 32% of the heat is carried below 20 cm⁻¹, and from there, in steps of 10 cm⁻¹, the shares are 29, 16, 6, 3, 2, 2, 2 and 2%, with 5% above 100. By branch, counted from the lowest at each wavevector, the first 6 carry 32, 30, 22, 1, 2 and 2%, and the other 18 together 11%.", "These are the 8 modes with the largest shares of the heat on this mesh of 1,458 wavevectors, each with its number of equivalent wavevectors, its frequency, speed and lifetime, and their joint share: branch 3 at q = (0, 1/9, 0), ×2, 19 cm⁻¹, 4.1 km/s, 60 ps, 3.0%; branch 1 at q = (1/9, 1/9, 0), ×4, 13 cm⁻¹, 2.3 km/s, 95 ps, 3.0%; branch 3 at q = (1/9, 1/9, −1/9), ×4, 29 cm⁻¹, 3.8 km/s, 32 ps, 2.8%; branch 3 at q = (1/9, 0, −1/9), ×2, 24 cm⁻¹, 4.1 km/s, 41 ps, 2.6%; branch 3 at q = (1/9, 0, 0), ×2, 24 cm⁻¹, 4.2 km/s, 38 ps, 2.5%; branch 2 at q = (0, 1/9, 0), ×2, 11 cm⁻¹, 2.3 km/s, 150 ps, 2.5%; branch 3 at q = (0, 0, 1/9), ×2, 24 cm⁻¹, 3.5 km/s, 50 ps, 2.4%; branch 3 at q = (1/9, 1/9, 0), ×4, 28 cm⁻¹, 3.9 km/s, 26 ps, 2.3%. The modes nearest Γ also stand for the longer waves that the mesh misses, so their shares, and those of the lowest frequencies, depend on the mesh. The four-phonon rates are sampled at random, so the lifetime and share of a mode that is scattered mostly that way can be far off.", "It would be 35% higher without four-phonon scattering, the same with one isotope of each element, and 1% lower by relaxation times, which treat every collision as resisting the flow. Tunnelling between modes gives 9% of it, or 0.15 W/(m K), which is left out of the shares of the heat above. Our own correction for the longest sound waves, which phono3py's mesh samples poorly, gives 15% of the conductivity. In grains of 100 nm, whose walls scatter every phonon, it is 1.09 W/(m K), or 64% as much. Of the heat in those grains, tunnelling aside, half is carried below 33 cm⁻¹ and nine tenths below 93, and the lowest three branches carry 73%. With the bulk crystal's tunnelling, the conductivity within such a grain is 1.14 W/(m K) along a, 1.19 along b and 1.01 along c. Tunnelling isn't calculated again for the mean values without four-phonon scattering, with one isotope of each element and in grains, but is held at 0.15 W/(m K).", "By the fitted force constants, the lowest optical mode at Γ is 43 cm⁻¹, moving the atoms mostly along b, with 36% of its kinetic energy on Cd, 26% on Se (17% on Se2), 23% on Cu and 14% on Te; and the lowest mode of the waves that double the cell, at the zone-boundary point q = (1, 0, 0) ≡ (0, 1, 0), is 38 cm⁻¹, moving the atoms mostly along b, with 39% of its kinetic energy on Cu, 31% on Te and 23% on Se (17% on Se1). Under 40 cm⁻¹ the fit can be off by tens of cm⁻¹, and can hide a weak instability.", "At 600 K its phonons are strongly damped. Heat then also shifts their frequencies, which is left out, and can change the value by a third or more.", "A separate calculation of its harmonic spectrum, by frozen waves, found no imaginary mode at its own wavevectors."]}, "run_times": {"this_property": ["Drawing of randomly displaced supercells: 2 s on 4 vCPUs (AMD EPYC).", "r²SCAN+rVV10 single point, 182 runs: from 19 s (24 atoms, 36 k-points) to 93 s (40 atoms, 60 k-points) on 16 vCPUs (AMD EPYC), summing to 1.7 h.", "phono3py and FourPhonon, phonon Boltzmann transport with three-phonon scattering and randomly sampled four-phonon processes, after a fit of force constants to given forces (8 atoms, 1,458 three-phonon q-points): 5.6 min on 16 vCPUs (AMD EPYC).", "Together these used 29 vCPU-hours."]}}